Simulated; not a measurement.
{"reaction": "[Fe(H₂O)₆]²⁺ + C₂H₃O₂⁻ ⇌ [Fe(C₂H₃O₂)(H₂O)₅]⁺ + H₂O", "what": "Binding of C₂H₃O₂⁻, to give Fe(II) with 1 × acetate, at a net charge of +1", "ligand": {"name": "acetate", "as_a_neutral_molecule": "C₂H₄O₂", "SMILES_without_its_movable_protons,_and_with_its_donors_numbered": "[O-:1]C(C)=[O:2]"}, "about": "An equilibrium in water at 25 °C and infinite dilution, of the sort that decides what wet etches, cleans and polishes dissolve and keep in solution. A complex here has one central atom, and is given in its lowest form found, with whatever number of bound waters that has. Ions and ligands are crossed to fill series, so many of these species would really precipitate, polymerise or react further, or form too slowly to be seen, and none of that is considered.", "series": ["Binding of C₂H₃O₂⁻, to give M(II) with 1 × acetate, at a net charge of +1", "Binding of L, with a charge of −1, to give Fe(II) with 1 × L, at a net charge of +1", "Binding of C₂H₃O₂⁻, to give Fe(II) with n × acetate, at a net charge of +2 − n"], "method": {"solvent": "There are two models of the water, both inside a continuum. The fuller one gives each solute 12 explicit outer waters, beyond any that are bound to its centre. The other has no outer waters. The continuum has no hydrogen bonds, and hydrates small or highly charged ions too weakly, so without outer waters a reaction that neutralises charge is often too favourable by many powers of ten.", "structures": "The learned potential OrbMol-v2, with a cheap continuum and corrections from DFT, searched the number of bound waters, the donors, the protons' places, the shape and the conformation. The lowest forms were then relaxed in B3LYP-D4 by PySCF, in C-PCM water with SMD's radii, with def2-SVP on H to F, def2-TZVP on heavier atoms (less the main groups' f functions), and diffuse functions on N, chalcogens and halogens. They were ranked by their free energy in ωB97M-V, the main method, less 8 kJ/mol for each bound water, which is our estimate of its gain from outer waters. The lowest was given outer waters, as were any close second and any likely form with one or two more bound waters, which may last only among outer ones. The lowest of those was then taken, by that method and the potential's vibrations, or by DFT's own where those were in doubt. It's used in every method. The model with no outer waters uses the form from which that cluster was begun, which needn't be its own lowest. Except under its clusters, a species is described below as it is with no outer waters.", "outer_waters": "The learned potential searched about 250 arrangements of the outer waters on that form, and B3LYP-D4 relaxed the whole of the likeliest cluster in which the solute keeps its protons and ligands. Its vibrations are from one-sided differences of DFT's forces, less the potential's estimate of their anharmonic error. A solute X has the chemical potential of X(H₂O)₁₂, less that of (H₂O)₁₂ at a twelfth of the liquid's concentration. One minimum so stands for the liquid's many arrangements. Bound waters may come off as it relaxes, which leaves more than 12 outer ones, and those further ones are subtracted at water's own chemical potential. The solute's conformation isn't searched again among the waters, so it may keep an inner hydrogen bond that they would really open. A free ligand, or an ion with only water's ligands, usually has the mean of two or three independent searches. Any CCSD(T) value with outer waters is ωB97M-V's, plus what CCSD(T) changes in the reaction without them, in which each proton is for this counted as H₃O⁺ less H₂O. There is none if a species has another form among the waters.", "free_energies": "All methods share the terms for nuclear motion: a rigid rotor with B3LYP-D4's unscaled harmonic vibrations, from differences of its forces, with Grimme's free-rotor entropy for modes under about 100 cm⁻¹. Small imaginary wavenumbers, which waters' nearly free turns often give, count as real. The terms include the spin's multiplicity and the symmetry number, which for a complex and its clusters is that of its donors on the nearest ideal polyhedron, halved if it's chiral and its ligand isn't. A linear complex has the whole molecule's, if that is larger. Other forms, conformers and orbital degeneracy aren't counted. Solutes are at 1 mol/L, and water is the pure liquid.", "energies": "Final energies are single points by PySCF, in the def2-TZVPD basis with density fitting, in SMD's continuum of water at 25 °C, with SMD18's radii for Br and I and at least 2 Å for each metal. Elements past Kr have def2's scalar-relativistic core potentials, and there is no other relativity, no spin–orbit coupling and no counterpoise correction. The second continuum is C-PCM, with 1.2 times the van der Waals radii (1.32 Å for H, and at least 2.4 Å for metals) and no surface tensions. The values in a vacuum are on the same structures. There most ions with two or more negative charges don't bind their last electrons, which only the basis holds in. Open shells are unrestricted. Several fillings of the centre's open shell were tried where its levels lie close.", "water": "With outer waters, a water molecule's chemical potential is the step from (H₂O)₁₂ to (H₂O)₁₃, by the means of about 16 searches of each. Without them, it's that of one molecule in the continuum, at 55.34 mol/L.", "properties": "Charges, spins and Wiberg's bond orders are of ωB97M-V's orbitals in SMD, in intrinsic atomic orbitals that are built on the free atoms' Hartree–Fock orbitals. The frontier levels are that calculation's too, where the lowest empty one is often a diffuse state, and the dipole is about the centre of mass.", "tests": "Of 464 species that were searched again with twice the starts, 13 came out over 14 kJ/mol lower with outer waters, which is 2.5 powers of ten in a constant, and 13 as much higher. The largest fall was 25 kJ/mol. Of 925 searches of outer waters on ions that had several, 1 ended over 25 kJ/mol above their middle one, or the lower of two. Such a stray is left out, but wouldn't be noticed in a complex with a ligand, which nearly always has only one. In 189 reactions with no outer waters, ωB97M-V/def2-QZVPPD was 2.9 kJ/mol from the main method on average (4.2% of their free energies' mean size). In 189 reactions with no outer waters, ωB97M-V by Psi4 was 0.9 kJ/mol from the main method on average (1.3% of their free energies' mean size).", "runs": "The runs below include those on rival forms, whose warnings needn't apply to the forms that are used."}, "results": [{"model": "with 12 outer waters", "equation": "[Fe(H₂O)₆]²⁺ + C₂H₃O₂⁻ ⇌ [Fe(C₂H₃O₂)(H₂O)₅]⁺ + H₂O", "known_error": "Against 553 binding constants that were measured, or follow from measured constants, ωB97M-V's values with 12 outer waters were 2.5 powers of ten off on average (50% of their mean size), with a mean error of +1.8. The other methods' average misses were: PBE0-D3(BJ) 3.3, r²SCAN-D4 2.9, CCSD(T) 2.5 (on 131). Between like-charged cases that differ only in the ion or the ligand, the 2741 changes were off by 67% of their measured mean size, and 92% of the 1754 of a power of ten or more had the right sign. Within one oxidation state, the 2708 changes were off by 67% of their measured mean size, and 92% of the 1736 of a power of ten or more had the right sign. The check of ωB97M-V, whose marks were 2 powers of ten, 50% and 85%, was missed. For the 270 with a ligand that we class, like this one, as binding by one donor, the mean error was +0.3, with a standard deviation of 1.9. For the 137 with this case's charges, the mean error was +1.3, with a standard deviation of 2.0. For the 8 with this ion, the mean error was +4.6, with a standard deviation of 3.8. For the 17 with this ligand, the mean error was +0.6, with a standard deviation of 1.3.", "scatter": "Independent searches of one solute's outer waters scatter by about 6 kJ/mol, which here is a standard deviation of about 1.3 in the value.", "log₁₀ K of binding": {"ωB97M-V": 2.7, "PBE0-D3(BJ)": 3.3, "r²SCAN-D4": 2.9}, "agreement": "The 3 methods agree in sign, and span 0.6, or 22% of ωB97M-V's value. They share the structures and the model of the water, whose errors aren't in that spread."}, {"model": "with no outer waters", "equation": "[Fe(H₂O)₆]²⁺ + C₂H₃O₂⁻ ⇌ [Fe(C₂H₃O₂)(H₂O)₅]⁺ + H₂O", "known_error": "Against 553 binding constants that were measured, or follow from measured constants, ωB97M-V's values with no outer waters were 9.3 powers of ten off on average (185% of their mean size), with a mean error of +9.3. The other methods' average misses were: PBE0-D3(BJ) 10.0, r²SCAN-D4 10.1, LC-ωPBE-D3(BJ) 10.4, CCSD(T) 9.1 (on 188). Between like-charged cases that differ only in the ion or the ligand, the 2741 changes were off by 121% of their measured mean size, and 93% of the 1754 of a power of ten or more had the right sign. Within one oxidation state, the 2708 changes were off by 120% of their measured mean size, and 93% of the 1736 of a power of ten or more had the right sign. The check of ωB97M-V, whose marks were 2 powers of ten, 50% and 85%, was missed. For the 270 with a ligand that we class, like this one, as binding by one donor, the mean error was +6.9, with a standard deviation of 5.1. For the 137 with this case's charges, the mean error was +7.7, with a standard deviation of 4.2. For the 8 with this ion, the mean error was +8.9, with a standard deviation of 8.7. For the 17 with this ligand, the mean error was +5.8, with a standard deviation of 2.4.", "log₁₀ K of binding": {"ωB97M-V": 7.1, "PBE0-D3(BJ)": 7.5, "r²SCAN-D4": 8.2, "LC-ωPBE-D3(BJ)": 7.0}, "agreement": "The 4 methods agree in sign, and span 1.2, or 17% of ωB97M-V's value. They share the structures and the model of the water, whose errors aren't in that spread.", "in_another_continuum": {"ωB97M-V in C-PCM": 11.8}}], "free_energy's_parts_kJ_per_mol": {"ωB97M-V energy in a vacuum": -860.1, "ωB97M-V SMD solvation": 799.1, "B3LYP-D4 nuclear motion, with spin and symmetry": 20.5, "total with no outer waters": -40.5, "ωB97M-V change to the model with outer waters": 25.4, "total with 12 outer waters": -15.1}, "species": [{"species": "[Fe(H₂O)₆]²⁺", "spin": "quintet", "spins_tried": ["quintet"], "ωB97M-V_⟨S²⟩": 6.005, "coordination_number": 6, "shape": "octahedral", "bonds_to_the_centre": [{"donor": "H₂O", "B3LYP-D4_lengths_Å": [2.141, 2.148, 2.154, 2.154, 2.155, 2.157], "ωB97M-V_bond_orders": [0.17, 0.17, 0.16, 0.16, 0.16, 0.16]}], "ωB97M-V_charges_e": {"Fe": 1.45, "H₂O, on average": 0.09}, "ωB97M-V_spin_on_the_centre": 3.8, "most_positive_proton": {"on": "O", "ωB97M-V_charge_e": 0.437, "B3LYP-D4_bond_length_Å": 0.971}, "ωB97M-V_levels_eV": {"highest filled": -8.986, "lowest empty": 0.289}, "ωB97M-V_dipole_D": 6.34, "ωB97M-V_SMD_solvation_energy_kJ_per_mol": -913.9, "B3LYP-D4_zero_point_energy_kJ_per_mol": 380.4, "symmetry_number": 24, "searched": {"relaxations by the learned potential": 264, "constitutions ranked by DFT": 10, "forms that DFT began to relax": 6}, "other_forms": [{"form": "[Fe(H₂O)₅]²⁺", "spin": "quintet", "shape": "trigonal bipyramidal", "donors": {"H₂O": 5}, "free_energy_above_it_with_no_outer_waters_kJ_per_mol": {"ωB97M-V": 20.1, "PBE0-D3(BJ)": 16.0, "r²SCAN-D4": 21.0, "LC-ωPBE-D3(BJ)": 14.2}}], "its_clusters_with_outer_waters": [{"hydrogen_bonds_given_to_the_outer_waters": 12, "hydrogen_bonds_taken_from_them": 2, "ωB97M-V_charge_on_them_e": 0.67, "B3LYP-D4_bonds_to_the_centre_Å": {"H₂O": [2.131, 2.146, 2.166, 2.175, 2.197, 2.209]}, "ωB97M-V_chemical_potential_less_that_with_no_outer_waters_kJ_per_mol": -25.3}, {"hydrogen_bonds_given_to_the_outer_waters": 11, "hydrogen_bonds_taken_from_them": 3, "ωB97M-V_charge_on_them_e": 0.6, "B3LYP-D4_bonds_to_the_centre_Å": {"H₂O": [2.154, 2.155, 2.157, 2.172, 2.178, 2.193]}, "ωB97M-V_chemical_potential_less_that_with_no_outer_waters_kJ_per_mol": -16.6}, {"hydrogen_bonds_given_to_the_outer_waters": 12, "hydrogen_bonds_taken_from_them": 3, "ωB97M-V_charge_on_them_e": 0.61, "B3LYP-D4_bonds_to_the_centre_Å": {"H₂O": [2.089, 2.152, 2.157, 2.18, 2.237, 2.241]}, "ωB97M-V_chemical_potential_less_that_with_no_outer_waters_kJ_per_mol": -15.1}]}, {"species": "C₂H₃O₂⁻", "spin": "singlet", "ωB97M-V_most_negative_donor's_charge_e": -0.8, "ωB97M-V_levels_eV": {"highest filled": -9.431, "lowest empty": 1.207}, "ωB97M-V_dipole_D": 5.56, "ωB97M-V_SMD_solvation_energy_kJ_per_mol": -301.2, "B3LYP-D4_zero_point_energy_kJ_per_mol": 126.5, "symmetry_number": 1, "searched": {"relaxations by the learned potential": 132, "constitutions ranked by DFT": 1, "forms that DFT began to relax": 1}, "its_clusters_with_outer_waters": [{"hydrogen_bonds_given_to_the_outer_waters": 0, "hydrogen_bonds_taken_from_them": 5, "ωB97M-V_charge_on_them_e": -0.38, "ωB97M-V_chemical_potential_less_that_with_no_outer_waters_kJ_per_mol": -10.3}, {"hydrogen_bonds_given_to_the_outer_waters": 0, "hydrogen_bonds_taken_from_them": 6, "ωB97M-V_charge_on_them_e": -0.39, "ωB97M-V_chemical_potential_less_that_with_no_outer_waters_kJ_per_mol": -15.6}, {"hydrogen_bonds_given_to_the_outer_waters": 0, "hydrogen_bonds_taken_from_them": 5, "ωB97M-V_charge_on_them_e": -0.39, "ωB97M-V_chemical_potential_less_that_with_no_outer_waters_kJ_per_mol": -14.6}]}, {"species": "[Fe(C₂H₃O₂)(H₂O)₅]⁺", "spin": "quintet", "spins_tried": ["quintet"], "ωB97M-V_⟨S²⟩": 6.006, "coordination_number": 6, "shape": "octahedral", "opposite_each_other": ["H₂O and H₂O", "H₂O and H₂O", "H₂O and carboxyl O of C₂H₃O₂"], "bonds_to_the_centre": [{"donor": "carboxyl O of C₂H₃O₂", "B3LYP-D4_lengths_Å": [2.043], "ωB97M-V_bond_orders": [0.24]}, {"donor": "H₂O", "B3LYP-D4_lengths_Å": [2.178, 2.178, 2.18, 2.181, 2.193], "ωB97M-V_bond_orders": [0.15, 0.15, 0.15, 0.15, 0.15]}], "ωB97M-V_charges_e": {"Fe": 1.43, "C₂H₃O₂": -0.74, "H₂O, on average": 0.06}, "ωB97M-V_spin_on_the_centre": 3.79, "most_positive_proton": {"on": "O", "ωB97M-V_charge_e": 0.433, "B3LYP-D4_bond_length_Å": 0.971}, "ωB97M-V_levels_eV": {"highest filled": -8.648, "lowest empty": 0.435}, "ωB97M-V_dipole_D": 16.2, "ωB97M-V_SMD_solvation_energy_kJ_per_mol": -385.2, "B3LYP-D4_zero_point_energy_kJ_per_mol": 450.4, "symmetry_number": 4, "searched": {"relaxations by the learned potential": 528, "constitutions ranked by DFT": 47, "forms that DFT began to relax": 10}, "other_forms": [{"form": "[Fe(C₂H₃O₂)(H₂O)₄]⁺", "spin": "quintet", "shape": "octahedral", "donors": {"carboxyl O of C₂H₃O₂": 2, "H₂O": 4}, "free_energy_above_it_with_no_outer_waters_kJ_per_mol": {"ωB97M-V": -1.4, "PBE0-D3(BJ)": 0.8, "r²SCAN-D4": 2.2, "LC-ωPBE-D3(BJ)": -4.0}}], "B3LYP-D4_harmonic_wavenumbers_cm⁻¹": "67i 32 44 62 70 77 92 97 100 117 121 133 136 151 160 164 198 233 242 282 290 300 307 328 330 347 388 436 485 506 514 515 528 572 620 658 912 993 1024 1047 1341 1405 1426 1440 1558 1574 1575 1576 1582 1605 3044 3063 3124 3162 3750 3756 3756 3758 3800 3825 3831 3833 3834", "B3LYP-D4_atoms_Å": "Fe 0.000 0.000 0.000; O 1.958 -0.388 -0.432; C 3.042 0.109 0.038; C 4.332 -0.477 -0.490; O 3.072 1.033 0.888; H 5.208 -0.011 -0.024; H 4.343 -1.562 -0.305; H 4.373 -0.333 -1.582; O -0.270 1.217 -1.788; O -2.093 0.414 0.451; O -0.619 -1.741 -1.153; O 0.565 1.739 1.210; O 0.014 -1.204 1.814; H -0.949 0.944 -2.427; H -0.400 2.171 -1.664; H -2.448 1.218 0.038; H -2.308 0.493 1.395; H -1.318 -1.603 -1.812; H -0.889 -2.529 -0.654; H 0.399 2.590 0.775; H 1.561 1.609 1.183; H -0.599 -1.954 1.874; H -0.071 -0.731 2.657", "forms_compared_with_outer_waters": {"about": "Each is from its own search, and as DFT left it. Their free energies are by ωB97M-V and the learned potential's vibrations, and are unsure by about 10 kJ/mol. ", "forms": [{"form": "[Fe(C₂H₃O₂)(H₂O)₅]⁺", "spin": "quintet", "shape": "octahedral", "donors": {"carboxyl O of C₂H₃O₂": 1, "H₂O": 5}, "free_energy_kJ_per_mol": 0}, {"form": "[Fe(C₂H₃O₂)(H₂O)₄]⁺", "spin": "quintet", "shape": "octahedral", "donors": {"carboxyl O of C₂H₃O₂": 2, "H₂O": 4}, "free_energy_kJ_per_mol": 3}]}, "its_clusters_with_outer_waters": [{"hydrogen_bonds_given_to_the_outer_waters": 9, "hydrogen_bonds_taken_from_them": 5, "ωB97M-V_charge_on_them_e": 0.31, "B3LYP-D4_bonds_to_the_centre_Å": {"carboxyl O of C₂H₃O₂": [2.082], "H₂O": [2.157, 2.166, 2.19, 2.215, 2.239]}, "ωB97M-V_chemical_potential_less_that_with_no_outer_waters_kJ_per_mol": -16.1}], "the_first_cluster's_B3LYP-D4_atoms_Å": "Fe 0.000 0.000 0.000; O 2.063 -0.247 -0.129; C 3.067 0.455 0.243; C 4.430 -0.052 -0.161; O 2.958 1.521 0.901; H 5.230 0.593 0.223; H 4.566 -1.079 0.212; H 4.484 -0.095 -1.260; O -0.005 0.846 -2.047; O -2.088 0.541 -0.024; O -0.502 -1.943 -0.875; O 0.358 1.906 1.119; O -0.150 -1.026 1.901; H -0.350 0.146 -2.662; H -0.654 1.588 -2.087; H -2.203 1.382 -0.519; H -2.551 0.658 0.842; H -0.852 -1.866 -1.792; H -1.148 -2.428 -0.313; H 0.141 2.745 0.650; H 1.357 1.875 1.143; H -0.796 -1.768 1.841; H -0.434 -0.440 2.634; O 2.154 -2.595 -1.546; H 1.206 -2.707 -1.326; H 2.343 -1.745 -1.086; O -0.812 -1.279 -3.484; H 0.038 -1.586 -3.885; H -1.492 -1.266 -4.197; O 2.644 3.677 -1.016; H 2.871 3.085 -0.272; H 2.588 3.058 -1.785; O 1.744 -1.977 -4.183; H 1.898 -2.776 -4.709; H 1.979 -2.230 -3.253; O 0.084 4.222 -0.356; H 0.020 5.085 0.080; H 1.033 4.122 -0.649; O -4.252 -1.801 2.029; H -4.923 -1.720 1.334; H -3.954 -0.878 2.206; O 2.397 1.769 -2.981; H 1.523 1.409 -2.692; H 2.254 2.089 -3.883; O -1.958 -2.967 1.201; H -2.844 -2.607 1.473; H -1.935 -3.887 1.501; O -1.846 2.805 -1.607; H -2.390 3.284 -2.249; H -1.226 3.463 -1.207; O -0.826 1.175 3.433; H -0.350 1.620 2.686; H -0.490 1.559 4.256; O -2.729 -1.223 -5.468; H -3.490 -1.795 -5.282; H -3.113 -0.339 -5.582; O -3.285 0.754 2.416; H -3.898 1.489 2.566; H -2.469 0.962 2.938"}], "run_times": ["a search by a learned potential (OrbMol-v2, with a cheap continuum), with single points by B3LYP-D4 in C-PCM water in PySCF, 4 runs (3 to 23 atoms): 18 to 390 s each on 8 vCPUs (AMD EPYC, Intel Xeon).", "relaxation of the likeliest forms by B3LYP-D4 in C-PCM water, in PySCF, 3 runs (19 to 23 atoms): 346 to 2,582 s each on 8 vCPUs (AMD EPYC, Intel Xeon).", "a search by a learned potential (OrbMol-v2, with a cheap continuum), with single points and forces by B3LYP-D4 in C-PCM water in PySCF, 3 runs (22 to 26 atoms): 222 to 732 s each on 8 vCPUs (AMD EPYC).", "relaxation of the likeliest forms by B3LYP-D4 in C-PCM water, in PySCF, 2 runs (3 to 7 atoms): 17 to 29 s each on 4 vCPUs (AMD EPYC).", "vibrations by B3LYP-D4 in C-PCM water, in PySCF, 2 runs (3 to 7 atoms): 5 to 31 s each on 4 vCPUs (AMD EPYC).", "def2-TZVPD single points in PySCF, in four functionals in SMD water, and in ωB97M-V also in C-PCM and a vacuum, 12 runs (3 to 26 atoms): 11 to 1,670 s each on 4 vCPUs (AMD EPYC).", "vibrations by B3LYP-D4 in C-PCM water, in PySCF, 5 runs (16 to 23 atoms): 232 to 709 s each on 16 vCPUs (AMD EPYC, Intel Xeon).", "a search of outer waters by a learned potential (OrbMol-v2, with a cheap continuum), 8 runs (43 to 59 atoms): 577 to 1,347 s each on 32 vCPUs (AMD EPYC, Intel Xeon).", "relaxation with outer waters by B3LYP-D4 in C-PCM water, in PySCF, 7 runs (43 to 56 atoms): 378 to 2,263 s each on 16 vCPUs (AMD EPYC, Intel Xeon).", "vibrations with outer waters by B3LYP-D4 in C-PCM water, in PySCF, 16 runs (43 to 59 atoms): 1,061 to 2,398 s each on 32 vCPUs (AMD EPYC, Intel Xeon).", "def2-TZVPD single points in PySCF, in three functionals in SMD water, 3 runs (55 atoms): 1,197 to 1,349 s each on 16 vCPUs (AMD EPYC, Intel Xeon).", "def2-TZVPD single points in PySCF, in three functionals in SMD water, 3 runs (43 atoms): 897 to 1,159 s each on 8 vCPUs (AMD EPYC).", "relaxation of the likeliest forms by B3LYP-D4 in C-PCM water, in PySCF (26 atoms): 262 s on 16 vCPUs (AMD EPYC).", "relaxation with outer waters by B3LYP-D4 in C-PCM water, in PySCF (59 atoms): 1,298 s on 32 vCPUs (AMD EPYC).", "def2-TZVPD single points in PySCF, in three functionals in SMD water, 2 runs (56 to 59 atoms): 1,121 to 1,405 s each on 32 vCPUs (AMD EPYC, Intel Xeon)."]}